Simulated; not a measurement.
{"formula": "CsTlMoBr6", "space_group": "P-31c", "property": "effective masses", "method": {"name": "r²SCAN+U+rVV10 without spin–orbit coupling or phonons, as the bare bands' conductivity masses, averaged over each edge's carriers at 300 K", "program": "The DFT code and BoltzTraP2 26.3.1"}, "notes": ["A carrier's mass is the harmonic mean over directions.", "The distance to the next band is the least at one k-point, among the states within 0.1 eV of the edge.", "A density-of-states mass is that of one band with both spins which would hold as many carriers.", "Spin–orbit coupling on its heavy atoms can change the masses markedly.", "The moments are held in their order, which a real crystal may have lost at 300 K. Another order, even of nearly the same energy, can halve or double a heavy mass.", "Values are capped at 50 mₑ. A heavier mass is only rough, and the interpolation's noise can make it far too light.", "These masses can depend strongly on the U, and with the same U two codes differed by a quarter in one of our tests. Real carriers in such a crystal may hop as small polarons, which are left out.", "Coordinates of k are in the reciprocal axes of the conventional cell.", "The remaining notes are on the crystal's structure and ground state.", "r²SCAN+U+rVV10 can choose the wrong magnetic order, or give one to a crystal that really has none."], "caution": "Some of these results are doubtful; see the notes after them.", "values": {"electron_mass_mₑ": 9.5, "electron_masses_by_direction_mₑ": {"in the ab plane": 10, "along c": 8.7}, "electron_density_of_states_mass_mₑ": 2.9, "effective_density_of_conduction_states_at_300_K_per_cm3": 1.2e+20, "conduction_bottom_at": "Γ", "distance_to_the_next_conduction_band_of_its_spin_eV": 0.0, "distance_to_the_conduction_bottom_of_the_other_spin_eV": 2.74, "hole_mass_mₑ": 12, "hole_masses_by_direction_mₑ": {"in the ab plane": 8.4, "along c": "over 50"}, "hole_density_of_states_mass_mₑ": 11, "effective_density_of_valence_states_at_300_K_per_cm3": 9.5e+20, "valence_top_at": "near k = (0.21, 0.17, 0.25)", "distance_to_the_next_valence_band_of_its_spin_eV": 0.0, "distance_to_the_valence_top_of_the_other_spin_eV": 0.77}, "structure": {"cell": {"a": 7.277, "c": 15.641}, "sites": [["Cs", "2b", 0, 0, 0], ["Tl", "2c", "1/3", "2/3", 0.25], ["Mo", "2d", "2/3", "1/3", 0.25], ["Br", "12i", 0.0387, 0.3799, 0.6523]], "relaxed_in": "r²SCAN+U+rVV10 (U = 2.7 eV on Mo)", "starting_structure": "a calculated one from the Alexandria database"}, "ground_state": {"method": "r²SCAN+U+rVV10", "program": "dft", "energy_above_hull_meV_per_atom": 88, "magnetic_order": "ferromagnetic", "kind_of_order_is_decided_in_this_method": false}, "notes_on_the_results": {"notes": ["Holes, whose edge lies at a point near k = (0.21, 0.17, 0.25): 8.37 mₑ in the ab plane and 53 along c, with a harmonic mean of 11.6. Their density-of-states mass, that of one band with both spins which would hold as many carriers as all their valleys do, is 11.3 mₑ. At the edge's own wavevector, the next band of its spin lies 0.02 eV lower. Among the states within 0.1 eV of the edge, that vertical distance falls to zero. The other spin's edge lies about 0.77 eV lower.", "The gap of these bands, 0.58 eV, is well under HSE06's, 1.07, so their edges may be other states than the real ones, or have other shapes.", "The remaining notes are on the crystal's structure and ground state.", "The magnetic order is undecided, since the lowest states are too close to rank with confidence.", "The gap depends on the order: in r²SCAN+U+rVV10 and on the same k-points, another state, with opposed spins and no net moment, has a gap that is 0.07 eV wider.", "The gap in r²SCAN+U+rVV10 may be too narrow, but a U on Mo or W can also open a gap in a crystal that is really a metal."], "on_the_method": {"known_error": "We have no test on magnets or on bands as narrow as its electrons' and holes', whose masses depend strongly on the functional and the U, and whose real carriers often hop as small polarons."}}, "run_times": {"this_property": ["r²SCAN+U+rVV10 single point with band energies, 6 runs (18 atoms, 75 k-points, spin-polarised): from 23 s (bands at 1 k-point) to 4.0 min (bands at 320 k-points) on 16 vCPUs (Intel Xeon), summing to 8.5 min.", "BoltzTraP2, band interpolation and Boltzmann transport (18 atoms, 4 bands, 80 irreducible k-points): 2 s on 4 vCPUs (AMD EPYC).", "Together these used 2.3 vCPU-hours."]}}